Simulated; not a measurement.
{"formula": "Ca3Y3Pd4", "space_group": "Amm2", "property": "electric field gradients and quadrupole couplings", "method": {"name": "r²SCAN", "program": "our DFT code", "known_error": "In our tests on 74 crystals, 83 quadrupole couplings of various elements lay typically 10% from the measured ones, and within 25% four times in five, though small ones can be far off."}, "notes": ["The gradients are for atoms at rest. Vzz is the tensor's principal value of largest size. A coupling is the size of eQVzz/h, for the isotope's tabulated quadrupole moment Q (Stone, IAEA, INDC(NDS)-0833, 2021). A site's number counts its element's sites in the structure's order."], "caution": "Some of these results are doubtful; see the notes after them.", "structure": {"cell": {"a": 3.972, "b": 10.973, "c": 11.279}, "sites": [["Ca", "2a", 0, 0, 0], ["Ca", "4e", 0.5, 0.2467, 0.0917], ["Y", "2a", 0, 0, 0.6834], ["Y", "4d", 0, 0.1597, 0.3432], ["Pd", "2b", 0.5, 0, 0.2208], ["Pd", "2b", 0.5, 0, 0.4788], ["Pd", "4e", 0.5, 0.1358, 0.8338]], "relaxed_in": "r²SCAN", "starting_structure": "a guess, made by putting other elements into a known structure and scaling its cell"}, "values": {"sites": {"Ca1": {"Vzz_1e21_V_per_m2": 1.78, "asymmetry": 0.51, "Vzz_axis": "along b", "isotope": "43Ca", "quadrupole_coupling_size_MHz": 1.75, "highest_NQR_line_MHz": 0.366}, "Ca2": {"Vzz_1e21_V_per_m2": 1.78, "asymmetry": 0.78, "Vzz_axis": "along a", "isotope": "43Ca", "quadrupole_coupling_size_MHz": 1.76, "highest_NQR_line_MHz": 0.352}, "Y1": {"Vzz_1e21_V_per_m2": 4.73, "asymmetry": 0.38}, "Y2": {"Vzz_1e21_V_per_m2": 5.4, "asymmetry": 0.32}, "Pd1": {"Vzz_1e21_V_per_m2": 6.01, "asymmetry": 0.98, "isotope": "105Pd", "quadrupole_coupling_size_MHz": 95.9, "highest_NQR_line_MHz": 25.5}, "Pd2": {"Vzz_1e21_V_per_m2": -4.3, "asymmetry": 0.69, "isotope": "105Pd", "quadrupole_coupling_size_MHz": 68.7, "highest_NQR_line_MHz": 19.1}, "Pd3": {"Vzz_1e21_V_per_m2": -3.89, "asymmetry": 0.14, "isotope": "105Pd", "quadrupole_coupling_size_MHz": 62.1, "highest_NQR_line_MHz": 18.6}}}, "ground_state": {"method": "r²SCAN", "program": "our DFT code", "energy_above_hull_meV_per_atom": 48, "magnetic_order": "none"}, "notes_on_the_results": {"notes": ["The gradient at Pd1, Pd2 and Pd3 is what is left of large parts that cancel. In our repeats of gradients over 0.3 × 10²¹ V/m² that passed our other checks, our DFT code's and VASP's sizes differed by over a quarter at 3 of 36 sites of Pd and 12 of 55 of Pt.", "At Y1, Y2, Pd1, Pd2 and Pd3, a coarser mesh of k-points may change the gradient by up to a quarter, or by 0.04 × 10²¹ V/m² where it is small.", "Where the asymmetry is near 1, Vzz's sign and axis say little."]}, "run_times": {"this_property": ["Our DFT code, r²SCAN single point with electric field gradients, 2 runs (10 atoms): 37 s (768 k-points) and 82 s (1,632 k-points) on 16 vCPUs (Intel Xeon)."]}}